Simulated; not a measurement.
{"formula": "Au5Si", "space_group": "Cm", "property": "Mössbauer parameters", "of": {"nucleus": "197Au"}, "method": {"name": "r²SCAN", "program": "dft", "known_error": "Those of linear gold(I) were 11 to 38% too small, and those of square-planar gold(III) up to 1.9 mm/s off, most of all where the measured one is near zero."}, "notes": ["Spin–orbit coupling is left out, which can move the gradients at and beside Au. In our tests it moved some heavy elements' by next to nothing, and Bi's in Bi₂Se₃ by over half.", "The remaining notes are on the crystal's structure and ground state.", "Another structure of this formula, one from Alexandria in space group P1, lies 38 meV per atom below the crystal."], "values": {"sites": {"Au1": {"isomer_shift_mm_per_s": null, "quadrupole_splitting_mm_per_s": 1.08, "Vzz_1e21_V_per_m2": 9.39, "asymmetry": 0.72, "Vzz_axis": "at 90° to its shortest bond (to Au)"}, "Au2": {"isomer_shift_mm_per_s": null, "quadrupole_splitting_mm_per_s": -1.15, "Vzz_1e21_V_per_m2": -10.5, "asymmetry": 0.49, "Vzz_axis": "along b"}, "Au3": {"isomer_shift_mm_per_s": null, "quadrupole_splitting_mm_per_s": -1.12, "Vzz_1e21_V_per_m2": -10.3, "asymmetry": 0.42, "Vzz_axis": "along b"}, "Au4": {"isomer_shift_mm_per_s": null, "quadrupole_splitting_mm_per_s": -0.9, "Vzz_1e21_V_per_m2": -8.01, "asymmetry": 0.58, "Vzz_axis": "along b"}, "Au5": {"isomer_shift_mm_per_s": null, "quadrupole_splitting_mm_per_s": 1.03, "Vzz_1e21_V_per_m2": 9.63, "asymmetry": 0.25, "Vzz_axis": "at 90° to its shortest bond (to Au)"}}}, "structure": {"cell": {"a": 9.861, "b": 2.883, "c": 7.586, "beta": 101.88}, "sites": [["Au", "2a", 0, 0, 0], ["Au", "2a", 0.0423, 0, 0.405], ["Au", "2a", 0.303, 0, 0.1676], ["Au", "2a", 0.3986, 0, 0.666], ["Au", "2a", 0.6924, 0, 0.83], ["Si", "2a", 0.7506, 0, 0.4234]], "relaxed_in": "r²SCAN", "starting_structure": "a calculated one from the Alexandria database"}, "ground_state": {"method": "r²SCAN", "program": "dft", "energy_above_hull_meV_per_atom": 89, "magnetic_order": "none"}, "notes_on_the_results": {"notes": ["The parameters are for atoms at rest. Velocities are for the γ ray of 77.3 keV. The splitting has the sign of eQVzz, for the ground level's tabulated quadrupole moment Q of +547 mb (Stone, IAEA, INDC(NDS)-0833, 2021). A site's number counts its element's sites in the structure's order.", "At Au1 the isomer shift comes out as −0.30 mm/s.", "At Au2 the isomer shift comes out as +1.33 mm/s.", "At Au3 the isomer shift comes out as +0.68 mm/s.", "At Au4 the isomer shift comes out as +0.73 mm/s.", "At Au5 the isomer shift comes out as −0.61 mm/s.", "By Löwdin's projections in the DFT code, Au2's d orbitals hold 9.66 electrons, and dxy + dx²−y² − (dxz + dyz)/2 − dz² is +0.03, with z along the axis of Vzz; Au3's d orbitals hold 9.67 electrons, and dxy + dx²−y² − (dxz + dyz)/2 − dz² is +0.02, with z along the axis of Vzz; Au5's d orbitals hold 9.79 electrons, and dxy + dx²−y² − (dxz + dyz)/2 − dz² is −0.02, with z along the axis of Vzz. These counts move charge from anions to cations, so they compare only between sites with like neighbours, and to about 0.03 electron. A positive imbalance makes Vzz more positive, but uneven p orbitals, which aren't counted, often outweigh it.", "The isomer shift is against a source in Pt, from the density at the nucleus by a straight line that is fitted to the measured shifts of 12 sites. It misses those by nearly a fifth of their range, so the shift isn't given as a value."]}, "run_times": {"this_property": ["r²SCAN single point with electric field gradients (6 atoms, 4,500 k-points): 66 s on 16 vCPUs (Intel Xeon).", "r²SCAN single point with electric field gradients on a coarser k-mesh as a check (6 atoms, 1,800 k-points): 1.7 min on 4 vCPUs (Intel Xeon).", "r²SCAN single point (6 atoms, 960 k-points): 94 s on 4 vCPUs (Intel Xeon).", "Together these used 31 vCPU-minutes."]}}